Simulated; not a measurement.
{"formula": "Ba2PuHfN4", "space_group": "P4mm", "property": "refractive index and optical absorption", "method": {"name": "r²SCAN by independent particles, moved to HSE06's gap, without excitons, local fields, phonons or spin–orbit coupling", "program": "dft", "known_error": "We have no test on magnets, and in our tests on 54 other crystals with direct gaps over 1.2 eV, it missed the refractive index measured below the gap by 3% on average."}, "notes": ["Spin–orbit coupling, which is left out, splits a partly filled f shell, and may change the gap and this spectrum markedly.", "The onsets share the error of HSE06's gap. We have no test on such magnets, and in our tests on four magnetic dioxides of actinides HSE06 missed the measured gap by 0.3 eV on average.", "Coordinates of k are in the reciprocal axes of the conventional cell.", "The remaining notes are on the crystal's structure and ground state.", "A partly filled 5f shell has several states in r²SCAN, and a calculation can end in one that is up to 0.1 eV per atom above the lowest, with another gap and another ranking of the magnetic orders.", "r²SCAN puts the filled 5f levels of plutonium too high and the empty ones too low, so the real gap may be much wider than r²SCAN's.", "r²SCAN can choose the wrong magnetic order, or give one to a crystal that really has none."], "caution": "Some of these results are doubtful; see the notes after them.", "structure": {"cell": {"a": 4.199, "c": 8.66}, "sites": [["Ba", "1a", 0, 0, 0], ["Ba", "1b", 0.5, 0.5, 0.2999], ["Pu", "1a", 0, 0, 0.5788], ["Hf", "1b", 0.5, 0.5, 0.767], ["N", "1a", 0, 0, 0.3356], ["N", "1b", 0.5, 0.5, 0.9954], ["N", "2c", 0.5, 0, 0.6931]], "relaxed_in": "r²SCAN", "starting_structure": "a calculated one from the Open Quantum Materials Database"}, "values": {"refractive_index_at_long_wavelengths": 2.69, "electronic_permittivity": 7.26, "refractive_index_at_589_nm": 2.17, "refractive_index_at_589_nm_by_polarisation": {"across c": 1.86, "along c": 2.8}, "birefringence_at_long_wavelengths": 0.135, "birefringence_at_589_nm": 1.137, "abbe_number": null, "onset_of_direct_absorption_at_1_per_μm_eV": 1.57, "onset_above_band_gap_eV": 0.2, "onset_of_direct_absorption_at_10_per_μm_eV": 1.78, "direct_absorption_at_589_nm_per_μm": 14, "efficiency_of_an_ideal_solar_cell_0.5_μm_thick_by_direct_absorption_percent": 26.2}, "ground_state": {"method": "r²SCAN", "program": "dft", "energy_above_hull_meV_per_atom": 25, "magnetic_order": "ferromagnetic", "kind_of_order_is_decided_in_this_method": false}, "notes_on_the_results": {"notes": ["Every transition is moved up by 1.09 eV, which makes the least direct gap 1.57 eV, as in HSE06. The band gap in HSE06 is 1.37 eV, and without phonons nothing is absorbed between the two.", "The transition across r²SCAN's least direct gap, at a point near k = (0.5, 0.41, 0.5), is weak: its Kane energy 2|p|²/m is 0.08 eV, as a mean over polarisations (0.12 across c and 0.00 along c). No transition at that point up to 3.0 eV higher has a mean Kane energy of 1 eV.", "Some polarisation reaches 1 per μm at 1.57 eV, and at 1.83 eV all of them do, a spread of 0.26 eV. By axis, it is first reached at 1.57 eV across c and 1.83 eV along c.", "Up to 9 eV, the mean ε₂, smoothed by 0.1 eV, has 5 peaks, of which the lowest in energy and the most prominent are 5.2 at 1.9 eV, 1.9 at 2.6 eV, 5.9 at 4.8 eV and 6.3 at 8.2 eV.", "Light of 589 nm lies above the direct gap, so the index there is the real part of a complex one, which we haven't tested and which can change fast with the wavelength. The mean index doesn't rise from 656 nm to 486, where it is 2.96 and 2.70, so it has no Abbe number.", "The mean indices, the absorption, its onsets and the efficiency are from n and k averaged over the three principal polarisations, whose permittivities are the eigenvalues of the complex tensor. The electronic permittivity is the mean of those eigenvalues in the static limit, and so needn't be the mean index squared. At 589 nm the three polarisations have indices of 1.67, 2.04 and 2.80, and coefficients 4πk/λ of 18, 22 and 1.3 per μm. The calculated state has less symmetry than the space group, so the principal polarisations aren't those that the space group singles out, and this spectrum is that of one domain. A figure across c is from ε averaged over that plane. The onsets that are given for single polarisations are for linear ones, which needn't be these. Where the polarisations differ much, a real film or powder can be far from their mean, depending on its grains' size and orientation.", "Sunlight (AM1.5G) offers 34.0 mA/cm² above the band gap of 1.37 eV, of which a film 500 nm thick on a mirror, with no reflection at its front, absorbs 26.6 by direct transitions. With only the radiative loss of a perfect absorber with that gap, a film's efficiency would be 26.2%. That is as uncertain as the absorption near the edge.", "The shift exceeds the gap that it corrects, so the strength of the absorption near the edge is uncertain. Where that absorption is strong, the index is uncertain too, even at long wavelengths. In a magnet one shift for all transitions is crude, and those within an ion's own shell, which colour many such crystals, are missing. Its magnetic order, with its orbitals, has less symmetry than the given structure, and so adds to any difference between polarisations. Domains, or warmth, would average that part out. With Pu, spin–orbit coupling could lower the edge by anything from almost nothing to about 1.2 eV, and no value from this spectrum is corrected for that. If p, d or f levels of Pu form a band edge, spin–orbit coupling mixes them, which can brighten a weak or forbidden transition, though not one that parity forbids, and can shrink the spread between polarisations. r²SCAN misplaces the f levels of Pu, so the transitions from or to them are unreliable.", "The order of its orbitals, or a slight distortion, splits polarisations that the given structure makes alike, so the spread of the onsets is unsure, and the birefringence may owe something to that order.", "The remaining notes are on the crystal's structure and ground state.", "The ground state's moments on plutonium are the spins alone, without the orbital moments that spin–orbit coupling brings. The real moments on plutonium, and their order, may be quite different, or they may vanish.", "The magnetic order is undecided, since an order that lay near or below parallel spins in rougher runs has no final run on this structure.", "The gap depends on the magnetic order: on the k-points of the final runs in r²SCAN, an order with opposed spins at +3.4 meV per Pu has a gap about 0.3 eV wider than the given order's.", "A distortion to a lower symmetry strains the crystal by up to 0.7% and shifts atoms by up to 0.04 Å, which is averaged out in the structure that is given."]}, "run_times": {"this_property": ["HSE06 single point with band energies (8 atoms, 75 k-points, bands at 11 k-points, spin-polarised): 12 min on 16 vCPUs (Intel Xeon).", "PBEsol+U single point, 2 runs (8 atoms, 18 k-points, spin-polarised): 7 to 12 s each on 4 vCPUs (Intel Xeon).", "PBEsol+U search for the lowest filling of the orbitals (8 atoms, 18 k-points, spin-polarised, light settings): 30 s on 4 vCPUs (Intel Xeon).", "HSE06 single point (8 atoms, 75 k-points, spin-polarised): 11 min on 16 vCPUs (Intel Xeon).", "r²SCAN single point with independent-particle optics, 2 runs (8 atoms, 252 k-points, spin-polarised): 1.9 min (1 k-point for the optics, 38 empty bands) and 18 min (58 empty bands, k·p interpolation between the k-points) on 4 vCPUs (Intel Xeon).", "Together these used 7.4 vCPU-hours."]}}